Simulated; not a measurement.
{"formula": "Co2ZnB", "space_group": "C2/m", "property": "plasma frequency and Fermi velocity", "method": {"name": "r²SCAN", "program": "The DFT code and BoltzTraP2 26.3.1", "known_error": "In our tests on 28 metals, its plasma frequencies missed the measured ones by 13% in the median and were mostly too high, most of all in the magnets Fe and FeSn, at 1.7 and 2.6 times the measured."}, "notes": ["BoltzTraP2 interpolated the bands from 2982 irreducible k-points. The sums over the Fermi surface are at 300 K, without spin–orbit coupling. The plasma frequency is Drude's, unscreened. All electrons are taken to have one mean free path λ, which isn't calculated. Correlations that make electrons heavier are left out.", "These are the figures of the magnetic order that is given, and can change much with that order.", "The remaining notes are on the crystal's structure and ground state.", "r²SCAN puts the magnetic metals Cr, Fe and Co too low in energy beside many of their compounds, so one that has been made can seem unstable, most of all where that element is among its competing phases.", "r²SCAN can give a metal moments that are too large, or that the real one lacks, and can choose the wrong order."], "values": {"plasma_frequency_eV": 2.66, "rms_fermi_velocity_1e5_m_per_s": 2.21, "resistivity_times_mean_free_path_1e-16_ohm_m2": 17.1, "lowest_plasma_frequency_eV": 1.93, "highest_plasma_frequency_eV": 3.37, "resistivity_times_mean_free_path_along_best_axis_1e-16_ohm_m2": 11.0, "resistivity_times_mean_free_path_along_worst_axis_1e-16_ohm_m2": 31.3}, "structure": {"cell": {"a": 9.645, "b": 2.762, "c": 5.961, "beta": 94.83}, "sites": [["Co", "4i", 0.0437, 0, 0.3077], ["Co", "4i", 0.2297, 0, 0.6593], ["Zn", "4i", 0.3711, 0, 0.0311], ["B", "4i", 0.4107, 0, 0.4404]], "relaxed_in": "r²SCAN", "starting_structure": "a calculated one from the Alexandria database"}, "ground_state": {"method": "r²SCAN", "program": "dft", "energy_above_hull_meV_per_atom": 42, "magnetic_order": "antiferromagnetic"}, "notes_on_the_results": {"notes": ["The plasma frequency is 3.37 eV along b, 2.49 at 3° from the normal to the ab plane and 1.93 at 3° from a, with a root mean square of 2.66. On their own k-mesh, these sums have 0.55 states per eV and atom at the Fermi level.", "The resistivity times λ is 11.0 × 10⁻¹⁶ Ω m² along b, 18.9 at 9° from the normal to the ab plane and 31.3 at 9° from a, with a harmonic mean of 17.1."]}, "run_times": {"this_property": ["r²SCAN single point with band energies, 14 runs (16 atoms, 576 k-points, spin-polarised): from 35 s (bands at 132 k-points) to 86 s (bands at 497 k-points) on 16 vCPUs (AMD EPYC), summing to 14 min.", "BoltzTraP2, band interpolation and Boltzmann transport, 4 runs (16 atoms, 18 bands): from 6 s (392 irreducible k-points) to 66 s (2,982 irreducible k-points) on 4 vCPUs, summing to 94 s.", "Together these used 3.7 vCPU-hours."]}}